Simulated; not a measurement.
{"formula": "Ba2AgZn3In4", "space_group": "P-4m2", "property": "plasma frequency and Fermi velocity", "method": {"name": "r²SCAN", "program": "The DFT code and BoltzTraP2 26.3.1", "known_error": "In our tests on 28 metals, its plasma frequencies missed the measured ones by 13% in the median and were mostly too high, most of all in the magnets Fe and FeSn, at 1.7 and 2.6 times the measured."}, "notes": ["BoltzTraP2 interpolated the bands from 1350 irreducible k-points. The sums over the Fermi surface are at 300 K, without spin–orbit coupling. The plasma frequency is Drude's, unscreened. All electrons are taken to have one mean free path λ, which isn't calculated. Correlations that make electrons heavier are left out."], "structure": {"cell": {"a": 4.767, "c": 11.398}, "sites": [["Ba", "2g", 0, 0.5, 0.2455], ["Ag", "1a", 0, 0, 0], ["Zn", "1b", 0.5, 0.5, 0], ["Zn", "2g", 0, 0.5, 0.6345], ["In", "1c", 0.5, 0.5, 0.5], ["In", "1d", 0, 0, 0.5], ["In", "2g", 0, 0.5, 0.8751]], "relaxed_in": "r²SCAN", "starting_structure": "a calculated one from the Alexandria database"}, "values": {"plasma_frequency_eV": 4.64, "rms_fermi_velocity_1e5_m_per_s": 6.73, "resistivity_times_mean_free_path_1e-16_ohm_m2": 16.2, "lowest_plasma_frequency_eV": 4.0, "highest_plasma_frequency_eV": 4.93, "resistivity_times_mean_free_path_along_best_axis_1e-16_ohm_m2": 14.0, "resistivity_times_mean_free_path_along_worst_axis_1e-16_ohm_m2": 23.8}, "ground_state": {"method": "r²SCAN", "program": "dft", "energy_above_hull_meV_per_atom": 55, "magnetic_order": "none"}, "notes_on_the_results": {"notes": ["The plasma frequency is 4.93 eV in the ab plane and 4.00 along c, with a root mean square of 4.64. On their own k-mesh, these sums have 0.47 states per eV and atom at the Fermi level.", "The resistivity times λ is 14.0 × 10⁻¹⁶ Ω m² in the ab plane and 23.8 along c, with a harmonic mean of 16.2."]}, "run_times": {"this_property": ["r²SCAN single point with band energies (10 atoms, 192 k-points, bands at 40 k-points): 33 s on 4 vCPUs (AMD EPYC).", "r²SCAN single point with band energies, 8 runs (10 atoms, 192 k-points): from 16 s (bands at 92 k-points) to 56 s (bands at 1,350 k-points) on 16 vCPUs (AMD EPYC), summing to 3.8 min.", "BoltzTraP2, band interpolation and Boltzmann transport, 5 runs (10 atoms, 6 bands): from 8 s (40 irreducible k-points) to 33 s (1,350 irreducible k-points) on 4 vCPUs (AMD EPYC), summing to 83 s.", "Together these used 68 vCPU-minutes."]}}